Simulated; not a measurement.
{"formula": "La6Rh2O", "space_group": "P2_1/c", "property": "magnetic ground state among collinear orders", "method": {"name": "r²SCAN", "program": "dft", "known_error": "On metals with no moment on V to Ni or in an f shell in our tests, it told rightly whether a magnet has a net moment or is an antiferromagnet in 4 of 7, gave moments to 7 of 18 that have no magnetic order, and made weak magnets' moments several times too large. Its competing phases and elements may have used any of our builds. Put on one zero, their energies agreed within 0.13 meV per atom in nine of ten, but about one magnetic run in fifty ended in another state."}, "notes": ["The moments are spins alone, and a site's is that within a sphere whose radius is about 0.4 of its atom's shortest bond.", "A label such as La1 counts that element's sites, in the structure's order."], "caution": "Some of these results are doubtful; see the notes after them.", "values": {"magnetic_order": "ferromagnetic", "kind_of_order_is_decided_in_this_method": true, "net_moment_μB_per_formula_unit": 1.47, "magnetisation_T": 0.069, "site_moments_μB": {"La1": 0.08, "La2": 0.04, "La3": 0.06, "Rh": 0.03}, "spin_polarisation_at_fermi_level_percent": -5, "list_of_orders": [{"order": "parallel spins", "energy_meV_per_magnetic_atom": 0}, {"order": "no moments", "energy_meV_per_magnetic_atom": 19.7}]}, "structure": {"cell": {"a": 6.75, "b": 7.287, "c": 12.382, "beta": 124.67}, "sites": [["La", "4e", 0.0951, 0.1699, 0.4316], ["La", "4e", 0.2512, 0.6619, 0.4366], ["La", "4e", 0.3744, 0.0495, 0.2424], ["Rh", "4e", 0.2122, 0.1214, 0.7675], ["O", "2a", 0, 0, 0]], "relaxed_in": "r²SCAN", "starting_structure": "a calculated one from the Alexandria database"}, "ground_state": {"method": "r²SCAN", "program": "dft", "energy_above_hull_meV_per_atom": 33}, "notes_on_the_results": {"notes": ["By their coarse meshes of k-points, the list's energies can be several meV off.", "The polarisation is averaged over about 0.1 eV, and is negative since it favours the minority spin.", "The pairs that O bridges at over 140° are La–O–La at 5.25 Å (180°) and 5.49 Å (180°). DFT often gives a metal weak moments that the real one lacks, so this one's may not be real.", "This is the lowest state found from 11 collinear starts. The list's distances and energies, per magnetic atom, are from rougher runs with fewer k-points, on the structure relaxed from parallel spins. With the two compared states relaxed and with the full k-points, the best other state lies 7.5 meV per magnetic atom higher. Most of the moment lies outside the spheres of the atoms that count as magnetic, so these energies aren't couplings between those atoms' spins. The atoms that count as magnetic here are 2/3 of the La."]}}